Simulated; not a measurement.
{"formula": "Y3ZrPt12", "space_group": "P4/mmm", "property": "orbital make-up of the electronic states", "method": {"name": "r²SCAN, with Löwdin's projections of the states", "program": "our DFT code", "known_error": "In our tests on 61 crystals, our DFT code and VASP agreed within 0.05 eV on a centre and 1 point on a share nine times in ten, but another choice of orbitals often changes a share by 10 to 60% of itself, and typically moves a centre by 0.1 eV, or by 0.3 for an early metal's d and 0.7 for a metal's p."}, "notes": ["Our DFT code projects the states on free atoms' orbitals, made orthogonal by Löwdin's method, and our own script averages over energy, so counts and shares are approximate.", "A shell's centre is the mean energy of the middle 80% of its filled states, over all its element's atoms, and its marks are the means around their 10% and 90% points. Its count includes its share of the bonds, so a formally empty shell has one too.", "Energies are from the Fermi level, and states are counted down to −12 eV, or −17 for Y 4d and Zr 4d. A shell may have gaps between its marks, so its centre is a mean and needn't be a level. Weight in a distant band can pull a mark far out, and the centre too.", "Densities of states are of both spins, and are converged to about 5%, except beside narrow peaks and in dips. Those at the Fermi level are averaged over about 0.1 eV, so beside a steep edge they take in its tail.", "The rest of the states lies in shells that aren't named, such as most elements' outer s, or in no orbital, as between the atoms. Most metals' empty p shells aren't projected on, so their neighbours' counts and shares take in part of that weight.", "The d shell of Y is wide enough to take in part of the neighbours' states, so its weight in the filled states and at the Fermi level can be too high.", "These states are calculated without spin–orbit coupling, which would split Pt 5d."], "values": {"filled_shells": {"Y 4d": {"electrons_per_atom": 2.2, "centre_eV": -3.37, "lower_mark_eV": -5.6, "upper_mark_eV": -0.7}, "Zr 4d": {"electrons_per_atom": 2.9, "centre_eV": -3.65, "lower_mark_eV": -6.0, "upper_mark_eV": -0.8}, "Pt 5d": {"electrons_per_atom": 9.0, "centre_eV": -3.15, "lower_mark_eV": -5.2, "upper_mark_eV": -1.1}}, "states_at_the_fermi_level_per_eV_per_atom": 0.59, "mean_states_per_eV_per_atom_in_ranges_from_the_fermi_level": {"−1.5 to 0 eV": 0.82, "−0.3 to 0 eV": 0.83, "0 to 0.3 eV": 0.4, "0 to 1.5 eV": 0.13}, "shares_at_the_fermi_level_percent": {"Pt 5d": 77, "Y 4d": 7, "Zr 4d": 3, "the rest": 14}, "states_at_the_fermi_level_per_eV_per_atom_of_its_element": {"Y 4d": 0.21, "Zr 4d": 0.25, "Pt 5d": 0.61}}, "structure": {"cell": {"a": 4.076, "c": 16.314}, "sites": [["Y", "1a", 0, 0, 0], ["Y", "2g", 0, 0, 0.2513], ["Zr", "1b", 0, 0, 0.5], ["Pt", "1c", 0.5, 0.5, 0], ["Pt", "1d", 0.5, 0.5, 0.5], ["Pt", "2h", 0.5, 0.5, 0.2536], ["Pt", "4i", 0, 0.5, 0.1264], ["Pt", "4i", 0, 0.5, 0.3807]], "relaxed_in": "r²SCAN", "starting_structure": "a calculated one from the Alexandria database"}, "ground_state": {"method": "r²SCAN", "program": "our DFT code", "energy_above_hull_meV_per_atom": 1, "magnetic_order": "none"}, "notes_on_the_results": {"notes": ["Within 1.5 eV of the Fermi level the density of states, per eV and atom and averaged over about 0.1 eV, is highest (1.02) at the lower end of that range. Within 1.5 eV of the Fermi level it is lowest (0.025) at +1.10 eV."]}, "run_times": {"this_property": ["Our DFT code, r²SCAN single point with density of states (16 atoms, 243 k-points, 1,024-point k-mesh for the density of states): 38 s on 16 vCPUs (AMD EPYC)."]}}